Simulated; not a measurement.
{"formula": "LaAcH6", "space_group": "R-3m", "property": "band gap", "method": {"name": "HSE06, without phonons or spin–orbit coupling, but for the values that name the coupling", "program": "dft", "known_error": "In our tests on 27 semiconductors to which it gave under 1 eV, HSE06 missed the measured gap by 0.2 eV on average."}, "notes": ["The change that spin–orbit coupling makes to the gap is from HSE06 made self-consistent with it.", "In our tests on 16 gaps under 4 eV, HSE06 with the coupling was 0.2 eV narrower than measured on average, and it can be 1 eV narrower in an ionic crystal."], "values": {"band_gap_eV": 0.68, "gap_type": "direct", "valence_top_at": "Γ", "conduction_bottom_at": "Γ", "least_direct_gap_eV": 0.68, "band_gap_with_spin_orbit_eV": 0.63, "least_direct_gap_with_spin_orbit_eV": 0.63}, "structure": {"cell": {"a": 4.028, "c": 19.736}, "sites": [["La", "3a", 0, 0, 0], ["Ac", "3b", 0, 0, 0.5], ["H", "6c", 0, 0, 0.1219], ["H", "6c", 0, 0, 0.2497], ["H", "6c", 0, 0, 0.3721]], "relaxed_in": "r²SCAN", "starting_structure": "a calculated one from the Alexandria database"}, "ground_state": {"method": "r²SCAN", "program": "dft", "energy_above_hull_meV_per_atom": 10, "band_gap_eV": 0.53, "band_gap_with_spin_orbit_eV": 0.47, "magnetic_order": "none"}, "run_times": {"this_property": ["HSE06 single point with band energies (8 atoms, 196 k-points, bands at 2 k-points): 48 s on 16 vCPUs (Intel Xeon).", "HSE06 single point (8 atoms, 32 k-points): 8 s on 16 vCPUs (Intel Xeon).", "HSE06+SOC single point (8 atoms, 32 k-points): 66 s on 16 vCPUs (Intel Xeon).", "Together these used 33 vCPU-minutes."]}}